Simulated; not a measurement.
{"formula": "SrAgSF", "space_group": "P4/nmm", "property": "Raman spectrum", "method": {"name": "harmonic modes at Γ, from force constants, Born charges and Raman tensors by perturbation theory in r²SCAN, with Placzek's formula for a powder's areas at 532 nm and 300 K, off resonance", "program": "The DFT code, with our own scripts for the modes, their symmetries and their areas", "known_error": "In our tests on 40 insulators, half of 110 measured Raman lines were met within 1.4%, and nine in ten within 7%; the line of largest area was the one that is measured strongest in 8 of 10 crystals (whose spectra we took from memory), and no efficiency was set against a measured one."}, "notes": ["Strongest means of largest area. Widths aren't calculated, and a narrow line may stand taller.", "Only a few kinds of bond are examined in naming a mode's motion, so it may also stretch others.", "The remaining notes are on the crystal's structure and ground state.", "r²SCAN puts Cu's and Ag's filled d levels too high, so such a compound's gap is typically 0.6 to 1.1 eV too narrow, and can close."], "caution": "Some of these results are doubtful; see the notes after them.", "values": {"lines_allowed_by_symmetry": 8, "strongest_line_cm-1": 57, "strongest_line_percent_of_area": 48, "strongest_line_efficiency_1e-9_per_cm_per_sr": 340, "total_efficiency_1e-9_per_cm_per_sr": 720, "lines": [{"frequency_cm-1": 57, "symmetry": "B1g", "area_percent_of_strongest": 100, "kinetic_energy_and_motion": "Ag 100%"}, {"frequency_cm-1": 101, "symmetry": "Eg", "area_percent_of_strongest": 19, "kinetic_energy_and_motion": "Sr 50%, Ag 34%"}, {"frequency_cm-1": 115, "symmetry": "Eg", "area_percent_of_strongest": 12, "kinetic_energy_and_motion": "Ag 55%, Sr 43%"}, {"frequency_cm-1": 168, "symmetry": "A1g", "area_percent_of_strongest": 18, "kinetic_energy_and_motion": "Sr 92%"}, {"frequency_cm-1": 182, "symmetry": "Eg", "area_percent_of_strongest": 22, "kinetic_energy_and_motion": "S 84%"}, {"frequency_cm-1": 235, "symmetry": "B1g", "area_percent_of_strongest": 21, "kinetic_energy_and_motion": "F 100%; stretches Sr–F"}, {"frequency_cm-1": 259, "symmetry": "A1g", "area_percent_of_strongest": 15, "kinetic_energy_and_motion": "S 92%"}, {"frequency_cm-1": 303, "symmetry": "Eg", "area_percent_of_strongest": 3, "kinetic_energy_and_motion": "F 97%; stretches Sr–F"}], "optical_modes_by_where_symmetry_allows_them": {"Raman": "2A1g + 2B1g + 4Eg", "infrared": "3A2u + 3Eu"}, "mean_electronic_permittivity": 4.68}, "structure": {"origin_choice": 2, "cell": {"a": 4.066, "c": 9.117}, "sites": [["Ag", "2a", 0.75, 0.25, 0], ["Sr", "2c", 0.25, 0.25, 0.345], ["S", "2c", 0.25, 0.25, 0.8067], ["F", "2b", 0.75, 0.25, 0.5]], "relaxed_in": "r²SCAN", "starting_structure": "a calculated one from the Materials Project"}, "ground_state": {"method": "r²SCAN", "program": "dft", "energy_above_hull_meV_per_atom": 0, "magnetic_order": "none"}, "notes_on_the_results": {"notes": ["In the vibration at 57 cm⁻¹, with the largest move of an atom taken as 0.1 Å, the first-order changes of length include −0.07 to +0.07 Å for Ag–S (2.69 Å long).", "With a least direct gap of only 1.70 eV in r²SCAN, the Raman strengths are rough, and in our test a gap of 1.2 eV gave ZnO the wrong strongest line. They grow fast as a gap narrows, so any error in the gap shows in them, and a laser of 2.33 eV that is near the real gap, or above it, gives other strengths, by resonance.", "Its harmonic spectrum, by frozen waves, has a mode of 9i cm⁻¹ at A, so the crystal may distort at 0 K, and all of this is for the undistorted structure."]}, "run_times": {"this_property": ["r²SCAN DFPT Γ-point phonons, permittivity and Born charges with their ground state (8 atoms, 100 k-points, further k-points of its own for the field's response): 27 s on 16 vCPUs (AMD EPYC).", "r²SCAN DFPT Γ-point phonons with their ground state (8 atoms, 384 k-points): 41 s on 16 vCPUs (AMD EPYC).", "r²SCAN DFPT Raman tensors and χ⁽²⁾ with their ground state (8 atoms, 108 k-points, 500-point k-mesh for the density and further k-points of its own for the field's response): 1.7 min on 16 vCPUs (AMD EPYC).", "Together these used 46 vCPU-minutes."]}}